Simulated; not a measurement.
{"material": "amorphous Ge₂₃Se₄₇Te₃₀", "nominal_atomic_percent": {"Ge": 23.0, "Se": 47.0, "Te": 30.0}, "how_its_cells_were_made": "A learned potential (a NEP) cooled 6 melts of about 100 atoms (starting temperature 1200 K) at 0.7 K/ps, under 0.3 GPa, and another, PET-MAD, annealed them. VASP, in r²SCAN+rVV10 without spin, then relaxed each glass's atoms and volume at 0 K. The melts were cooled under a load, which was chosen to bring six trial glasses near their measured densities. So fast a quench leaves more disorder than a real glass has, and the composition may really crystallise or unmix.", "cell": "Number 2 of 6. One cell's values scatter about the glass's.", "atoms_in_the_cell": {"Ge": 23, "Se": 47, "Te": 30}, "structure": {"method": "A learned potential's quench, last relaxed in r²SCAN+rVV10 by our DFT code.", "cubic_cell_side_angstrom": 14.814, "positions_angstrom": {"Ge": [[6.19, 6.51, 0.1], [11.88, 9.21, 13.28], [2.38, 11.56, 13.32], [6.85, 13.96, 7.07], [4.09, 13.3, 5.85], [9.77, 2.88, 12.56], [7.85, 0.25, 14.64], [0.47, 0.81, 10.38], [5.79, 8.38, 3.14], [12.97, 3.86, 10.98], [5.15, 13.74, 12.96], [9.23, 2.18, 6.37], [0.99, 13.9, 7.91], [11.14, 9.34, 10.34], [5.43, 7.18, 6.69], [0.06, 14.65, 13.84], [11.71, 10.17, 1.42], [9.36, 12.22, 8.82], [12.25, 4.06, 7.38], [10.87, 4.33, 3.79], [7.96, 2.75, 10.0], [12.67, 12.43, 7.23], [9.13, 7.48, 1.97]], "Se": [[11.43, 13.32, 9.05], [0.28, 4.78, 11.39], [9.72, 1.33, 10.77], [12.81, 12.16, 2.2], [7.43, 14.4, 2.09], [3.59, 13.11, 14.63], [0.09, 13.29, 10.02], [8.96, 2.98, 4.13], [7.57, 6.85, 3.63], [11.55, 5.01, 9.46], [0.14, 12.3, 13.6], [10.71, 7.6, 11.93], [8.12, 4.4, 11.72], [0.67, 0.79, 1.12], [5.91, 1.09, 13.55], [13.07, 1.6, 10.21], [8.71, 13.46, 13.12], [4.47, 8.66, 5.1], [7.05, 4.3, 0.35], [1.48, 1.23, 12.48], [11.46, 1.84, 7.01], [9.2, 10.72, 10.68], [3.59, 13.76, 3.55], [6.09, 12.0, 5.97], [10.25, 9.28, 3.12], [11.84, 3.92, 13.06], [1.89, 1.21, 8.5], [9.45, 2.0, 14.79], [4.91, 0.49, 6.86], [0.08, 6.55, 7.02], [5.79, 1.78, 10.01], [5.36, 6.71, 12.68], [4.11, 13.82, 10.84], [10.38, 10.69, 14.36], [8.66, 14.74, 5.79], [4.46, 7.11, 1.63], [14.07, 14.11, 6.29], [13.02, 10.32, 11.48], [8.12, 3.73, 7.8], [12.66, 2.81, 3.47], [7.82, 7.37, 6.74], [2.52, 12.21, 7.29], [4.47, 7.89, 8.77], [6.84, 12.07, 13.27], [8.09, 7.99, 14.72], [7.47, 13.58, 9.34], [11.24, 11.91, 5.41]], "Te": [[9.16, 10.94, 6.56], [4.96, 4.66, 6.19], [11.61, 14.19, 1.23], [14.47, 4.38, 2.6], [3.33, 11.39, 10.88], [14.34, 7.36, 11.35], [0.12, 3.21, 0.2], [8.14, 7.13, 9.26], [4.47, 3.96, 9.96], [3.93, 4.6, 12.57], [12.29, 14.6, 13.42], [13.77, 7.72, 4.98], [3.8, 2.01, 1.39], [11.1, 5.86, 5.86], [2.59, 9.07, 14.02], [11.95, 8.73, 7.95], [8.33, 12.03, 2.32], [14.78, 4.07, 6.73], [2.12, 8.24, 11.44], [14.11, 10.39, 8.11], [5.96, 10.62, 1.82], [6.45, 9.24, 9.76], [0.7, 9.83, 5.15], [13.46, 8.53, 0.37], [1.87, 10.08, 2.57], [6.04, 3.27, 2.39], [1.36, 12.75, 2.89], [10.76, 5.54, 1.52], [2.86, 2.15, 3.99], [2.67, 4.84, 4.61]]}}, "density": {"method": "The volume that VASP's r²SCAN+rVV10 gave after the learned potential's quench.", "known_error": "It was about 4% under the measured density in 32 chalcogenide glasses and films.", "g_per_cm3": 4.7}, "thermal_conductivity": {"method": "Calculated by the harmonic theory of Allen and Feldman, in r²SCAN+rVV10 without spin, by our plane-wave PAW DFT code. That relaxed the cell's atoms again at its volume, to 0.003 eV/Å, and found its force constants by perturbation theory, at 300 eV and Γ. They were interpolated to 4×4×4 wavevectors, with the long-ranged forces of the Born charges. A mode's diffusivity sums its couplings to the others by the heat flux, and we gave that sum's delta function a Gaussian's standard deviation of 0.34 meV, which is four spacings of the lower half of the modes. The modes have Bose–Einstein statistics, and the structure is frozen at every temperature. Anharmonicity, the long free paths of sound waves, any electrons' heat and a film's interfaces are left out.", "known_error": "It usually reads low, and it failed its check on changes. For about 35 chalcogenide glasses and films at room temperature, it gave a median of about 0.75 of the measured value, and 0.6 to 1.15 for eight in ten. Most bulk selenides read about 0.7, as did Ge₂Sb₂Te₅, the best-measured film, while one laboratory's films and two Te-rich glasses mostly read high. It followed the changes among bulk Ge–Ga–Se glasses, but among like tellurides it did worse than assuming none. Other temperatures are unchecked, and many such glasses soften or crystallise below 600 K.", "at_300_k_w_per_m_k": 0.124, "along_x_y_and_z_at_300_k_w_per_m_k": [0.136, 0.121, 0.116], "by_temperature_w_per_m_k": {"100 K": 0.114, "150 K": 0.119, "200 K": 0.122, "250 K": 0.123, "300 K": 0.124, "400 K": 0.125, "500 K": 0.125, "600 K": 0.125}}, "dielectric_response": {"method": "Perturbation theory in r²SCAN+rVV10 by our DFT code, on one shifted k-point, with the ions' part from the harmonic modes at Γ. One soft mode can dominate that part in a cell.", "known_error": "These weren't checked against measurements, and defect levels in a quenched cell's gap can inflate them. In 99 chalcogenide cells the electronic constant was a median 6% above that of a method in VASP, and the static one 9%.", "electronic_dielectric_constant": 8.26, "static_dielectric_constant": 11.2, "mean_born_charges_e": {"Ge": 2.41, "Se": -1.23, "Te": 0.07}}, "run_times": ["r²SCAN+rVV10 relaxation, perturbation theory with a field and Allen–Feldman sums in our DFT code (100 atoms): 2,720 s on 16 vCPUs (AMD EPYC)."]}